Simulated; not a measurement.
{"formula": "PbSnO3", "space_group": "Fd-3m", "property": "orbital make-up of the electronic states", "method": {"name": "r²SCAN, with Löwdin's projections of the states", "program": "our DFT code", "known_error": "In our tests on 61 crystals, our DFT code and VASP agreed within 0.05 eV on a centre and 1 point on a share nine times in ten, but another choice of orbitals often changes a share by 10 to 60% of itself, and typically moves a centre by 0.1 eV, or by 0.3 for an early metal's d and 0.7 for a metal's p."}, "notes": ["Our DFT code projects the states on free atoms' orbitals, made orthogonal by Löwdin's method, and our own script averages over energy, so counts and shares are approximate.", "A shell's centre is the mean energy of the middle 80% of its filled states, over all its element's atoms, and its marks are the means around their 10% and 90% points. Its count includes its share of the bonds, so a formally empty shell has one too.", "What a shell has below the lowest energy that is counted, as in the 2s bands of N, O and F, is left out, so its count can be short.", "Energies are from the Fermi level, and states are counted down to −12 eV, or −17 for Pb 6s and Sn 5s. A shell may have gaps between its marks, so its centre is a mean and needn't be a level. Weight in a distant band can pull a mark far out, and the centre too.", "Densities of states are of both spins, and are converged to about 5%, except beside narrow peaks and in dips. Those at the Fermi level are averaged over about 0.1 eV, so beside a steep edge they take in its tail.", "The rest of the states lies in shells that aren't named, such as most elements' outer s, or in no orbital, as between the atoms.", "These states are calculated without spin–orbit coupling, which would split Pb 6p and Sn 5p.", "The remaining notes are on the crystal's structure and ground state.", "A real form can lie above another if it is made at high pressure or temperature. DFT can also misrank two forms, as r²SCAN puts rutile above anatase, and hcp Co above bcc."], "caution": "The crystal's structure or ground state is in some doubt; see the notes after the results.", "structure": {"origin_choice": 2, "cell": {"a": 10.621}, "sites": [["Pb", "16c", 0, 0, 0], ["Sn", "16d", 0.5, 0.5, 0.5], ["O", "48f", 0.42, 0.125, 0.125]], "relaxed_in": "r²SCAN", "starting_structure": "a calculated one from the Materials Project"}, "values": {"filled_shells": {"Pb 6s": {"electrons_per_atom": 1.8, "centre_eV": -6.11, "lower_mark_eV": -7.7, "upper_mark_eV": -0.3}, "Pb 6p": {"electrons_per_atom": 1.0, "centre_eV": -2.52, "lower_mark_eV": -5.4, "upper_mark_eV": -0.9}, "Sn 5s": {"electrons_per_atom": 0.6, "centre_eV": -6.06, "lower_mark_eV": -8.3, "upper_mark_eV": -3.7}, "Sn 5p": {"electrons_per_atom": 0.9, "centre_eV": -3.48, "lower_mark_eV": -5.0, "upper_mark_eV": -1.6}, "O 2p": {"electrons_per_atom": 5.0, "centre_eV": -1.9, "lower_mark_eV": -5.1, "upper_mark_eV": -0.3}}, "states_at_the_fermi_level_per_eV_per_atom": null, "mean_states_per_eV_per_atom_in_ranges_from_the_fermi_level": {"−1.5 to 0 eV": 1.05, "−0.3 to 0 eV": 1.34, "0 to 0.3 eV": 0.079, "0 to 1.5 eV": 0.067}, "shares_at_the_fermi_level_percent": {"O 2p": 80, "Pb 6s": 15, "Pb 6p": 3, "the rest": 2}, "states_at_the_fermi_level_per_eV_per_atom_of_its_element": null}, "ground_state": {"method": "r²SCAN", "program": "our DFT code", "energy_above_hull_meV_per_atom": 179, "magnetic_order": "none"}, "notes_on_the_results": {"notes": ["No value is given for the states at the Fermi level, since the states vary too steeply with energy there for an average to describe them.", "Within 1.5 eV of the Fermi level the density of states, per eV and atom and averaged over about 0.1 eV, is highest (1.46) at −0.20 eV. It stays above half of that from −1.08 to −0.03 eV. Within 1.5 eV of the Fermi level it is lowest (0.014) at the upper end of that range.", "The remaining notes are on the crystal's structure and ground state.", "Another structure of this formula, one from OQMD in space group R-3, lies 159 meV per atom below the crystal."]}, "run_times": {"this_property": ["Our DFT code, r²SCAN single point with density of states (20 atoms, 6×6×6 k-mesh, 11×11×11 k-mesh for the density of states): 16 s on 16 vCPUs (AMD EPYC)."]}}